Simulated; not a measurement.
{"formula": "CaNi4Sn2", "space_group": "I4/mcm", "property": "Mössbauer parameters", "of": {"nucleus": "119Sn"}, "method": {"name": "r²SCAN", "program": "dft", "known_error": "In our tests its isomer shifts missed 27 measured ones by 0.12 mm/s on average, and its splittings were typically a quarter off, and too large for tin(II)."}, "notes": ["The parameters are for atoms at rest. Velocities are for the γ ray of 23.87 keV. The splitting has the sign of eQVzz, for the excited level's tabulated quadrupole moment Q of −132 mb (Stone, IAEA, INDC(NDS)-0833, 2021).", "The isomer shift is against CaSnO₃ or SnO₂, from the density at the nucleus by a straight line that is fitted to the measured shifts of 27 sites. How well it ranks similar crystals hasn't been tested.", "Spin–orbit coupling is left out, which can move the gradients at and beside Sn. In our tests it moved some heavy elements' by next to nothing, and Bi's in Bi₂Se₃ by over half."], "structure": {"cell": {"a": 7.652, "c": 7.774}, "sites": [["Ca", "4a", 0, 0, 0.25], ["Ni", "16l", 0.1388, 0.6388, 0.1645], ["Sn", "8h", 0.341, 0.841, 0]], "relaxed_in": "r²SCAN", "starting_structure": "a calculated one from the Materials Project"}, "values": {"sites": {"Sn": {"isomer_shift_mm_per_s": 1.46, "quadrupole_splitting_mm_per_s": -1.05, "Vzz_1e21_V_per_m2": 12.0, "asymmetry": 0.56, "Vzz_axis": "at right angles to c"}}}, "ground_state": {"method": "r²SCAN", "program": "dft", "energy_above_hull_meV_per_atom": 0, "magnetic_order": "none"}, "notes_on_the_results": {"notes": ["By Löwdin's projections, Sn's valence shell holds 1.42 s and 3.20 p electrons, of which the p orbital along the axis of Vzz holds 1.04 electrons, and the two across it 1.08 each on average. These counts move charge from anions to cations, so they compare only between sites with like neighbours, and to about 0.03 electron. In our tests an imbalance of under 0.2 electron followed the gradient poorly. In a few test crystals an s electron was worth about +3.6 mm/s of shift, and a p electron −0.4."]}, "run_times": {"this_property": ["r²SCAN single point with electric field gradients (14 atoms, 864 k-points): 12 s on 16 vCPUs (AMD EPYC).", "r²SCAN single point with electric field gradients (14 atoms, 8×8×8 k-mesh): 27 s on 4 vCPUs (AMD EPYC).", "r²SCAN single point (14 atoms, 8×8×8 k-mesh): 38 s on 4 vCPUs (AMD EPYC).", "Together these used 7.5 vCPU-minutes."]}}